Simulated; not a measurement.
{"formula": "KAgTiTe3", "space_group": "P2_1/m", "property": "refractive index and optical absorption", "method": {"name": "r²SCAN+rVV10 by independent particles, moved to HSE06's gap, without excitons, local fields, phonons or spin–orbit coupling", "program": "dft"}, "notes": ["Coordinates of k are in the reciprocal axes of the conventional cell.", "The remaining notes are on the crystal's structure and ground state.", "r²SCAN+rVV10 puts Cu's and Ag's filled d levels too high, so such a compound's gap is typically 0.6 to 1.1 eV too narrow, and can close."], "caution": "Some of these results are doubtful; see the notes after them.", "structure": {"cell": {"a": 8.59, "b": 4.081, "c": 10.514, "beta": 110.42}, "sites": [["K", "2e", 0.2547, 0.25, 0.2872], ["Ag", "2e", 0.0685, 0.25, 0.6021], ["Ti", "2e", 0.6981, 0.25, 0.1669], ["Te", "2e", 0.0957, 0.25, 0.8695], ["Te", "2e", 0.5464, 0.25, 0.8778], ["Te", "2e", 0.7209, 0.25, 0.4314]], "relaxed_in": "r²SCAN+rVV10", "starting_structure": "a calculated one, made by putting other elements into a structure from the Materials Project or the Crystallography Open Database and relaxing it with the learned potential PET-OMat"}, "values": {"refractive_index_at_589_nm": null, "onset_of_direct_absorption_at_1_per_μm_eV": null}, "ground_state": {"method": "r²SCAN+rVV10", "program": "dft", "energy_above_hull_meV_per_atom": 7, "magnetic_order": "none"}, "notes_on_the_results": {"notes": ["The unshifted direct gap is under 0.15 eV. The dipoles grow as one over that gap, and a shift doesn't shrink them, so the absorption near the edge can be far too high. So none of the figures in these notes is given as a value.", "Optical spectrum by independent particles, in the DFT code with r²SCAN+rVV10, without excitons, local fields, phonons or spin–orbit coupling. Every transition is moved up by 0.39 eV, which makes the least direct gap 0.52 eV, as in HSE06. The band gap in HSE06 is 0.44 eV, and without phonons nothing is absorbed between the two.", "The transition across r²SCAN+rVV10's least direct gap, at a point near k = (0.03, 0, −0.14), is weak: its Kane energy 2|p|²/m is 0.03 eV, as a mean over polarisations. The first one at that point whose mean Kane energy is 1 eV or more lies 1.86 eV higher.", "Averaged over polarisations, absorption reaches 1 per μm (10⁴ cm⁻¹) at 0.57 eV, which is 0.13 eV above the band gap of 0.44 eV, and 10 per μm at 0.84 eV. At 589 nm (2.10 eV) it is 24 per μm.", "Some polarisation reaches 1 per μm at 0.53 eV, and at 0.92 eV all of them do, a spread of 0.39 eV. The first polarisation lies along b and the last at 24° from c, 90° apart.", "Up to 8 eV, the mean ε₂, smoothed by 0.1 eV, has peaks of 7.1 at 0.9 eV, 11 at 2.5 eV, 7.1 at 5.0 eV and 7.1 at 6.0 eV.", "With the ions held, the mean permittivity is 13.54 in the static limit, for a long-wave index of 3.68 and a birefringence of 1.367. At 589 nm the mean refractive index is 3.39 (2.84 along b, 3.21 at 11° from a and 4.06 at 32° from c), with a birefringence of 1.219. That photon's energy lies above the direct gap, so the index there is the real part of a complex one, and can change fast with the wavelength. The mean index doesn't rise from 656 nm to 486, where it is 3.43 and 3.03, so it has no Abbe number.", "Sunlight (AM1.5G) offers 66.8 mA/cm² above the band gap of 0.44 eV, of which a film 500 nm thick on a mirror, with no reflection at its front, absorbs 64.2 by direct transitions. With only the radiative loss of a perfect absorber with that gap, the film's efficiency would be 11.1%.", "The shift exceeds the gap that it corrects, so the strength of the absorption near the edge is uncertain. If p, d or f levels of Te form a band edge, spin–orbit coupling mixes them, which can brighten a weak or forbidden transition, though not one that parity forbids, and can shrink the spread between polarisations.", "The remaining notes are on the crystal's structure and ground state.", "Spin–orbit coupling takes the ground state's density of states at the Fermi level from 0.00 to 0.05 per eV per atom."], "on_the_method": {"known_error": "Our tests don't cover a spectrum that fails its checks."}}, "run_times": {"this_property": ["HSE06 single point with band energies, 2 runs (12 atoms, 48 k-points): 28 s (bands at 6 k-points) and 36 s (bands at 9 k-points) on 16 vCPUs (AMD EPYC).", "HSE06 single point (12 atoms, 48 k-points): 19 s on 16 vCPUs (AMD EPYC).", "r²SCAN+rVV10 single point with independent-particle optics (12 atoms, 180 k-points, 90-point k-mesh for the optics, 160 bands, k·p interpolation between the k-points): 84 s on 16 vCPUs (Intel Xeon).", "r²SCAN+rVV10 single point with independent-particle optics (12 atoms, 180 k-points, 1 k-point for the optics, 26 empty bands): 20 s on 16 vCPUs (AMD EPYC).", "Together these used 50 vCPU-minutes."]}}